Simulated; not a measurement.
{"formula": "CdGaSbS", "space_group": "R3m", "property": "Seebeck coefficient against doping and temperature", "of": {"carriers": "electrons"}, "method": {"name": "Boltzmann equation at a constant relaxation time, on r²SCAN's bands with spin–orbit coupling and without rVV10", "program": "The DFT code and BoltzTraP2 26.3.1", "known_error": "In our tests on 18 doped crystals with gaps under 1 eV in r²SCAN, it missed 76 measured coefficients by 24 μV/K in the median, and nine in ten by under 100."}, "notes": ["BoltzTraP2 interpolated the bands from 166 k-points that symmetry leaves distinct, and misses further points near the edges by about 1 meV.", "The undoped values hang on the gap, and the coefficient above all on the assumption that electrons and holes have the same relaxation time. At 300 K they hold only for a perfect crystal, since a real one's defects can outnumber so few carriers.", "Each mass is that of one parabolic band with as many electrons and the same conductivity or Seebeck coefficient. Those are of the electrons alone, and count the undoped crystal's own among them.", "The values without an axis are for grains of all orientations side by side.", "While one sign of carrier conducts, the coefficient depends on how the relaxation time changes with energy, and not on its length. The second set of values has scattering in proportion to the density of states, which in doped crystals missed measurements by more, nearly always falling short, and sometimes had the wrong sign.", "Doping only moves the Fermi level in the static crystal's bands, which is crude at 10²¹ per cm³. Phonon drag and polarons are left out, and whether the crystal can be so doped or so heated isn't calculated.", "The remaining notes are on the crystal's structure and ground state.", "Without spin–orbit coupling, a narrow gap in r²SCAN+rVV10 of a compound of Sb, Te, Hg or Tl can be too wide as well as too narrow.", "With spin–orbit coupling a gap in r²SCAN+rVV10 is usually too narrow, so it needn't be nearer the real one than the gap without."], "caution": "Some of these results are doubtful; see the notes after them.", "values": {"net_doping_per_cm3": [1e+18, 1e+19, 1e+20, 1e+21], "seebeck_coefficient_microvolt_per_K": {"300 K": [-225, -86, -28, null], "600 K": [-299, -156, -56, null], "900 K": [-139, -201, -86, null]}, "seebeck_coefficient_with_scattering_by_density_of_states_microvolt_per_K": {"300 K": [-162, -39, -7, null], "600 K": [-244, -89, -15, null], "900 K": [-205, -130, -24, null]}, "seebeck_coefficient_by_axis_microvolt_per_K": {"a": {"300 K": [-221, -83, -30, null], "600 K": [-278, -154, -60, null], "900 K": [-48, -195, -93, null]}, "c": {"300 K": [-232, -90, -26, null], "600 K": [-329, -160, -52, null], "900 K": [-322, -210, -78, null]}}, "conductivity_over_relaxation_time_1e18_per_ohm_m_s": {"300 K": [0.2, 1.7, 11, null], "600 K": [0.18, 1.5, 11, null], "900 K": [0.4, 1.4, 10, null]}, "conductivity_over_relaxation_time_by_axis_1e18_per_ohm_m_s": {"a": {"300 K": [0.19, 1.4, 9.2, null], "600 K": [0.16, 1.3, 9.1, null], "900 K": [0.4, 1.2, 8.9, null]}, "c": {"300 K": [0.24, 2.1, 14, null], "600 K": [0.22, 2.0, 13, null], "900 K": [0.39, 1.8, 13, null]}}, "undoped_seebeck_coefficient_microvolt_per_K": {"300 K": -52, "600 K": -51, "900 K": -52}, "undoped_seebeck_coefficient_with_scattering_by_density_of_states_microvolt_per_K": {"300 K": -419, "600 K": -255, "900 K": -194}, "undoped_seebeck_coefficient_by_axis_microvolt_per_K": {"a": {"300 K": 140, "600 K": 81, "900 K": 57}, "c": {"300 K": -694, "600 K": -427, "900 K": -336}}, "undoped_conductivity_over_relaxation_time_1e18_per_ohm_m_s": {"300 K": 0.00066, "600 K": 0.06, "900 K": 0.35}, "undoped_conductivity_over_relaxation_time_by_axis_1e18_per_ohm_m_s": {"a": {"300 K": 0.00077, "600 K": 0.067, "900 K": 0.38}, "c": {"300 K": 0.00046, "600 K": 0.047, "900 K": 0.29}}, "undoped_carriers_of_each_sign_per_cm3": {"300 K": 1700000000000000.0, "600 K": 2.1e+17, "900 K": 1.5e+18}, "fermi_level_above_the_conduction_band_bottom_eV": {"300 K": [0.01, 0.12, 0.41, null], "600 K": [-0.06, 0.09, 0.4, null], "900 K": [-0.09, 0.05, 0.38, null]}, "conductivity_mass_in_electron_masses": {"300 K": [0.14, 0.17, 0.26, null], "600 K": [0.16, 0.18, 0.27, null], "900 K": [0.19, 0.2, 0.28, null]}, "seebeck_mass_in_electron_masses": {"300 K": [0.12, 0.14, 0.2, null], "600 K": [0.14, 0.15, 0.21, null], "900 K": [0.15, 0.16, 0.22, null]}, "highest_power_factor_over_relaxation_time_1e10_W_per_m_K2_s": {"300 K": 1.3, "600 K": 3.9, "900 K": 8.2}, "doping_at_that_power_factor_per_cm3": {"300 K": 5e+18, "600 K": 2e+19, "900 K": 2e+20}, "seebeck_coefficient_at_that_power_factor_microvolt_per_K": {"300 K": -122, "600 K": -116, "900 K": -73}, "with_a_coefficient_of_at_least_100_microvolt_per_K": {"highest_power_factor_over_relaxation_time_1e10_W_per_m_K2_s": {"900 K": 7.6}, "doping_at_that_power_factor_per_cm3": {"900 K": 6e+19}, "seebeck_coefficient_at_that_power_factor_microvolt_per_K": {"900 K": -104}}, "gap_of_these_bands_eV": 0.36}, "structure": {"cell": {"a": 4.239, "c": 20.65}, "sites": [["Cd", "3a", 0, 0, 0], ["Ga", "3a", 0, 0, 0.489], ["Sb", "3a", 0, 0, 0.8655], ["S", "3a", 0, 0, 0.3762]], "relaxed_in": "r²SCAN+rVV10", "starting_structure": "a calculated one, made by putting other elements into a structure from the Materials Project or the Crystallography Open Database and relaxing it with the learned potential PET-OMat"}, "ground_state": {"method": "r²SCAN+rVV10", "program": "dft", "energy_above_hull_meV_per_atom": 14, "magnetic_order": "none"}, "notes_on_the_results": {"notes": ["The undoped crystal's own electrons and holes change the coefficient by 10 μV/K or more up to 10¹⁸ per cm³ at 600 K and up to 10¹⁸ at 900 K, and the second set's often at heavier doping and lower temperature too. Those values hang on the gap, and on giving electrons and holes the same relaxation time. r²SCAN usually makes a gap too narrow. HSE06 gives these bands a gap of 0.68 eV.", "The bands have a gap of 0.36 eV, against a gap of 0.56 eV without spin–orbit coupling.", "Within 0.3 eV of their bottom, the conduction bands have minima at Γ (one valley).", "A null Seebeck coefficient at one doping is where the Fermi level would lie over 0.5 eV beyond the gap, which wasn't calculated.", "The highest power factor is sought among the dopings of 10¹⁷ to 10²¹ per cm³ that give the coefficient the carriers' own sign, and leave the Fermi level within 0.5 eV of the gap. At 900 K it is still rising at one of those limits. At 900 K its coefficient is under 100 μV/K in size, so the carriers' own conduction of heat would leave a poor thermoelectric."]}, "run_times": {"this_property": ["r²SCAN single point, 2 runs (4 atoms): 6 s (108 k-points) and 8 s (392 k-points) on 4 vCPUs (AMD EPYC).", "r²SCAN single point with band energies, 3 runs (4 atoms, 242 k-points): from 6 s (bands at 12 k-points) to 13 s (bands at 150 k-points) on 4 vCPUs (AMD EPYC), summing to 27 s.", "r²SCAN+SOC single point with band energies, 4 runs (4 atoms, 196 k-points): from 18 s (bands at 34 k-points) to 31 s (bands at 48 k-points) on 4 vCPUs (AMD EPYC), summing to 92 s.", "BoltzTraP2, band interpolation and Boltzmann transport (4 atoms, 10 bands, 166 irreducible k-points): 13 s on 4 vCPUs (Intel Xeon).", "BoltzTraP2, band interpolation and search for valleys (4 atoms, 10 bands, 166 irreducible k-points): 13 s on 4 vCPUs (Intel Xeon).", "Together these used 11 vCPU-minutes."]}}